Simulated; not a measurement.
{"formula": "SrLa2Fe2O7", "space_group": "I4/mmm", "property": "magnetic ordering temperature, exchange couplings and magnons", "method": {"name": "r²SCAN linear response, with a classical Monte Carlo", "program": "The DFT code and UppASD 6.0.2", "known_error": "On insulators it came within a fifth of the measured ordering temperature for 10 of 16 in our first test, but within a quarter for only 3 of 11 in a second, where it gave 0.5 to 5 times the measured one."}, "notes": ["The spins are turned slightly, with all the electrons free to relax, and the energy is mapped on E = −Σ J e·e over pairs of unit vectors, so a positive J favours parallel spins.", "The response is on a k-mesh of 100 points, with 252 empty bands and a smearing of 0.05 eV.", "The response leaves out the U with which the crystal was relaxed.", "The Curie–Weiss temperature is much rougher than an ordering temperature, and can have the wrong sign where couplings compete.", "A coupling's neighbours are the number of such pairs that an atom of its first site has, on average.", "With the same couplings, quantum spins S would have mean-field and Curie–Weiss temperatures (S + 1)/S times as large as these classical ones.", "For Cr, Mn, Fe and Ni, r²SCAN's couplings are about 1.1 to 1.7 times too strong (judging by Alaei et al., arXiv:2504.15764). Classical spins order too low, which partly hides that in the temperature.", "The remaining notes are on the crystal's structure and ground state.", "In our tests on oxides, the gap in r²SCAN with a U missed measured ones by 0.5 eV on average, and was about as often too wide as too narrow.", "r²SCAN+U can choose the wrong magnetic order, or give one to a crystal that really has none."], "caution": "Some of these results are doubtful; see the notes after them.", "structure": {"cell": {"a": 3.899, "c": 20.693}, "sites": [["Sr", "2a", 0, 0, 0], ["La", "4e", 0, 0, 0.1814], ["Fe", "4e", 0, 0, 0.4065], ["O", "2b", 0, 0, 0.5], ["O", "4e", 0, 0, 0.2948], ["O", "8g", 0, 0.5, 0.1029]], "relaxed_in": "r²SCAN+U (U = 2.5 eV on Fe)", "starting_structure": "a guess, made by putting other elements into a known structure and scaling its cell"}, "values": {"neel_temperature_K": 591, "mean_field_temperature_K": 1130, "curie_weiss_temperature_K": -1090, "model_keeps_the_order": true, "magnon_bandwidth_meV": 128, "fastest_magnon_speed_km_per_s": 47, "mean_spins_with_what_they_induce_μB": {"Fe": 4.64}, "chief_couplings": [{"pair": "Fe–Fe", "distance_Å": 3.87, "neighbours": 1, "spins": "opposed", "J_meV": -79.1}, {"pair": "Fe–Fe", "distance_Å": 3.9, "neighbours": 4, "spins": "opposed", "J_meV": -51.6}, {"pair": "Fe–Fe", "distance_Å": 5.49, "neighbours": 4, "spins": "parallel", "J_meV": -1.1}, {"pair": "Fe–Fe", "distance_Å": 7.04, "neighbours": 4, "spins": "half opposed", "J_meV": -0.36}]}, "ground_state": {"method": "r²SCAN+U", "program": "dft", "energy_above_hull_meV_per_atom": 5, "magnetic_order": "antiferromagnetic"}, "notes_on_the_results": {"notes": ["In this calculation it is an insulator.", "All of one atom's couplings add up to: Fe +292 meV. In such a sum each counts as positive where it favours this order. The model fades them out between 7 and 14 Å, and each sum is of the faded ones, though the chief couplings are given whole. In the model, parallel spins lie 287 meV per spin above this order, with the structure held.", "In the model this order is stable against every small turn, so no spiral, canting or other order lies lower.", "In one direction its order has next to no stiffness, since its layers or chains are hardly coupled or since couplings cancel, and a lone layer or chain of such spins never quite orders. So the Monte Carlo's figure is only an estimate: the temperature at which the order spreads across the finite sample that was simulated, or across one of its layers. Whether and where the real crystal orders would depend on its anisotropy and on quantum fluctuations, which are left out.", "The magnons are from linear spin-wave theory without anisotropy. The long waves' speed in the slowest direction couldn't be settled."]}, "run_times": {"this_property": ["r²SCAN single point (24 atoms, 48 k-points, spin-polarised, light settings): 11 s on 4 vCPUs (AMD EPYC).", "r²SCAN single point with exchange couplings (24 atoms, 100 k-points, spin-polarised): 12 min on 16 vCPUs (Intel Xeon).", "UppASD, classical Heisenberg Monte Carlo temperature scan with the model's ground state and spin waves (4 spins and 274 couplings per cell, supercells of some thousands of spins): 39 s on 16 vCPUs (AMD EPYC).", "Together these used 3.5 vCPU-hours."]}}